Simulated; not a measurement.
{"formula": "NaIO3", "space_group": "Pnma", "property": "relaxed structure and formation energy", "method": {"name": "r²SCAN", "program": "our DFT code", "known_error": "On oxides and halides in our tests, it missed measured formation enthalpies by 0.07 eV per atom and volumes by 1% on average. Its competing phases and elements may have used any of our builds. Put on one zero, their energies agreed within 0.13 meV per atom in nine of ten, but about one magnetic run in fifty ended in another state."}, "notes": ["A learned potential took the relaxation's first steps, and DFT finished it. No distortion of lower symmetry was looked for, except any that an order of spins or orbitals brings, so the crystal may be unstable against one.", "The values with spin–orbit coupling rest on a further run, with no atom moved. All the others leave it out. In our tests on six compounds, our DFT code and VASP differed by 0.01 eV per atom on average in the coupling's effect on the formation energy.", "The hull is built from a list of measured and predicted phases of these elements, in the same method. Most of those were relaxed by a learned potential and then loosely by DFT, which in a few left the potential's cell as it was.", "A label such as O1 counts that element's sites, in the structure's order.", "The formation energy is relative to bcc Na, solid I₂ and O₂ molecules.", "The gap in r²SCAN is typically 20 to 30% too narrow, by our tests."], "values": {"formation_energy_eV_per_atom": -0.956, "energy_above_hull_meV_per_atom": 0, "cohesive_energy_eV_per_atom": 3.13, "band_gap_eV": 4.19, "gap_is_direct": false, "least_direct_gap_eV": 4.43, "density_g_per_cm3": 4.45, "volume_Å3_per_atom": 14.78, "magnetic_order": "none", "formation_energy_with_spin_orbit_eV_per_atom": -0.944, "band_gap_with_spin_orbit_eV": 4.14, "least_direct_gap_with_spin_orbit_eV": 4.38, "dimensions_of_bonding": 3, "is_polar": false, "nearest_neighbours_Å": {"I–O": 1.81, "Na–O": 2.37}, "neighbours": {"Na": "6 O (2 at 2.37, 2 at 2.42 and 2 at 2.43 Å) [NaO₆ octahedron, angles 81 to 99°]", "I": "3 O (1 at 1.81 and 2 at 1.82 Å) [IO₃ trigonal pyramid]", "O1": "1 I at 1.81 Å and 2 Na at 2.42 Å", "O2": "1 I at 1.82 Å and 2 Na at 2.37 and 2.43 Å"}, "lowest_mixture_of_other_formulas": [{"formula": "NaI3O8", "space_group": "P-4", "share_of_atoms": 0.635, "formation_energy_eV_per_atom": -0.543, "structure_is_from": "the Materials Project"}, {"formula": "Na5IO6", "space_group": "C2/m", "share_of_atoms": 0.353, "formation_energy_eV_per_atom": -1.462, "structure_is_from": "the Materials Project"}, {"formula": "I2", "share_of_atoms": 0.012}], "energy_above_that_mixture_meV_per_atom": -95}, "measured": ["Measured at 293 K: a = 6.395 Å, b = 8.128 Å and c = 5.750 Å (Svensson and Ståhl, Journal of Solid State Chemistry 77, 112, 1988; COD 1530853). The relaxed volume is 1.1% smaller. In the measured cell, the relaxed fractional coordinates put every atom within 0.04 Å of its measured place.", "Measured: density 4.227 g/cm³ (293 K).", "Measured: density 4.28 g/cm³.", "Measured: density 4.244 g/cm³ (orthorhombic).", "Measured: formation enthalpy -480 kJ/mol (rhombic, 298 K).", "Measured: formation enthalpy -481.79 kJ/mol, or -0.99868 eV/atom (298 K).", "Measured: formation enthalpy -481.8 kJ/mol (298.15 K, National Bureau of Standards evaluation of thermochemical measurements).", "Measured: volume 14.94 Å³/atom (diffraction)."], "structure": {"cell": {"a": 6.4, "b": 8.066, "c": 5.726}, "sites": [["Na", "4a", 0, 0, 0], ["I", "4c", 0.0108, 0.25, 0.4887], ["O", "4c", 0.0938, 0.25, 0.7904], ["O", "8d", 0.1654, 0.0823, 0.3643]], "relaxed_in": "r²SCAN", "before_relaxation": {"source": "a measured one from the Crystallography Open Database", "space_group": "Pnma", "cell": {"a": 6.395, "b": 8.128, "c": 5.75}, "sites": [["Na", "4a", 0, 0, 0], ["I", "4c", 0.0136, 0.25, 0.4886], ["O", "4c", 0.0985, 0.25, 0.7874], ["O", "8d", 0.165, 0.0838, 0.3634]]}}, "notes_on_the_results": {"notes": ["Through its 6 O, Na shares corners with 6 Na (Na–O–Na 113 to 127°) and 6 I. Through its 3 O, I shares corners with 6 Na.", "Another structure of this formula, one built by analogy in space group P2_13, lies 14 meV per atom above the crystal.", "The relaxed crystal is itself among the listed phases, one from the Materials Project, and the Materials Project or the COD lists a sample in its space group.", "No moments survive from a start with parallel spins.", "The band gap is indirect, from the zone-boundary point k = (0, 0.5, 0) to the zone-boundary point k = (0, 0.5, 0.5). The least direct gap lies at a point near k = (0, 0.43, 0.19). Here k is in the reciprocal axes of the conventional cell."]}, "run_times": {"relaxation_and_ground_state": ["Our DFT code, r²SCAN single point, 3 runs (20 atoms): from 10 s (24 k-points) to 26 s (144 k-points) on 4 vCPUs (AMD EPYC), summing to 55 s.", "Our DFT code, r²SCAN relaxation (20 atoms, 36 k-points, 7 steps): 8 s on 16 vCPUs (AMD EPYC).", "Our DFT code, r²SCAN single point with band energies, 2 runs (20 atoms, 36 k-points): 8 s (bands at 35 k-points) and 11 s (bands at 72 k-points) on 16 vCPUs (AMD EPYC).", "Our DFT code, r²SCAN single point with band energies, 2 runs (20 atoms, 36 k-points): 14 s (bands at 10 k-points) and 15 s (bands at 17 k-points) on 4 vCPUs (AMD EPYC).", "Our DFT code, r²SCAN+SOC single point with band energies (20 atoms, 24 k-points, bands at 15 k-points): 17 s on 16 vCPUs (AMD EPYC).", "Together these used 17 vCPU-minutes."]}}